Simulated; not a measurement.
{"formula": "Lu3AlO6", "space_group": "Cmc2_1", "property": "refractive index and optical absorption", "method": {"name": "r²SCAN by independent particles, moved to HSE06's gap, without excitons, local fields, phonons or spin–orbit coupling", "program": "dft", "known_error": "In our tests on 54 crystals with direct gaps over 1.2 eV, it missed the refractive index measured below the gap by 3% on average, while Abbe numbers were about a quarter too high, and absorption near the edge was often only half the measured."}, "notes": ["r²SCAN puts lutetium's filled 4f level too high, so it may form the valence top here or mix into it, where a real crystal's doesn't.", "The remaining notes are on the crystal's structure and ground state.", "The gap in r²SCAN is typically 20 to 30% too narrow, by our tests."], "caution": "Some of these results are doubtful; see the notes after them.", "structure": {"cell": {"a": 8.642, "b": 10.806, "c": 5.269}, "sites": [["Lu", "4a", 0, 0.1023, 0], ["Lu", "8b", 0.192, 0.3947, 0.0486], ["Al", "4a", 0, 0.3049, 0.5818], ["O", "4a", 0, 0.2852, 0.2499], ["O", "4a", 0, 0.4572, 0.7091], ["O", "8b", 0.1553, 0.2367, 0.7508], ["O", "8b", 0.1609, 0.0178, 0.2749]], "relaxed_in": "r²SCAN", "starting_structure": "a calculated one from the Materials Project"}, "values": {"refractive_index_at_long_wavelengths": 1.91, "electronic_permittivity": 3.64, "refractive_index_at_589_nm": 1.93, "refractive_index_at_589_nm_by_polarisation": {"along a": 1.94, "along b": 1.92, "along c": 1.94}, "birefringence_at_long_wavelengths": 0.017, "birefringence_at_589_nm": 0.018, "abbe_number": 54, "onset_of_direct_absorption_at_1_per_μm_eV": 6.27, "onset_above_band_gap_eV": 0.48, "onset_of_direct_absorption_at_10_per_μm_eV": 6.77, "direct_absorption_at_589_nm_per_μm": 0, "efficiency_of_an_ideal_solar_cell_0.5_μm_thick_by_direct_absorption_percent": 0.0}, "ground_state": {"method": "r²SCAN", "program": "dft", "energy_above_hull_meV_per_atom": 30, "magnetic_order": "none"}, "notes_on_the_results": {"notes": ["Every transition is moved up by 1.14 eV, which makes the least direct gap 5.89 eV, as in HSE06. The band gap in HSE06 is 5.79 eV, and without phonons nothing is absorbed between the two.", "The transition across r²SCAN's least direct gap, at Γ, is allowed: its Kane energy 2|p|²/m is 1.14 eV, as a mean over polarisations (0.98 along a, 0.00 along b and 2.4 along c). That is summed over the 2 transitions within about 0.03 eV of the lowest.", "Direct absorption that is under 1 per μm, but can still matter in a thick piece, begins at the least direct gap of 5.89 eV.", "Some polarisation reaches 1 per μm at 5.96 eV, and at 6.32 eV all of them do, a spread of 0.36 eV. By axis, it is first reached at 6.31 eV along a, 6.32 eV along b and 5.96 eV along c.", "Up to 13 eV, the mean ε₂, smoothed, has a peak of 5.5 at 10.1 eV.", "Spin–orbit coupling, which is left out, narrows the band gap by 0.08 eV, and may move the onsets by as much.", "The onsets share the error of HSE06's gap. In our tests on crystals other than halides to which it gave 4 to 6 eV, HSE06 missed 14 measured band gaps by 0.4 eV on average, nearly always too narrow, and 28 edges of absorption by as much, either way."]}, "run_times": {"this_property": ["HSE06 single point with band energies (20 atoms, 36 k-points, bands at 4 k-points): 54 s on 16 vCPUs (AMD EPYC).", "r²SCAN single point with independent-particle optics, 2 runs (20 atoms, 64 k-points): 68 s (1 k-point for the optics, 66 empty bands) and 18 min (86 empty bands) on 4 vCPUs (AMD EPYC).", "Together these used 93 vCPU-minutes."]}}